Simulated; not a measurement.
{"material": "amorphous Y₀.₇Ga₀.₃O₁.₅ on InAs", "family": "amorphous insulators on silicon, germanium and other cubic channels", "design": {"channel": "InAs", "host": "Y", "guest": "Ga", "share": 0.3, "nitrogen": 0}, "what": "one periodic stack of amorphous Y₀.₇Ga₀.₃O₁.₅ and InAs(001), with two interfaces", "formula": "Ga18In48Y42As40O102", "method": "A stack is periodic, with two abrupt interfaces on InAs(001), and has no native oxide, interlayer, hydrogen or fixed charge. Both of the channel's faces end in In. The insulator has just enough extra anions to take the electrons of the faces' cut bonds. The insulator was melted and quenched between the faces by the learned potential PET-MAD, with every mass set to 25 u, under restraints that keep the channel whole, its back bonds free of anions, the anions apart and the film unpolarised. Then r²SCAN relaxed it for up to about eight steps at one k-point, with the channel's inner planes held, and lined up the two sides by the potentials at their atoms. The insulator's edges are medians over 6 cells of the glass alone, which PET-MAD quenched and r²SCAN relaxed. They are from PBE0 with 1/ε∞ of exact exchange, in one snapshot of PET-MAD's zero-point and 300 K vibrations. The channel's edges are HSE06's at r²SCAN's lattice, with the valence edge raised as spin–orbit coupling raises r²SCAN's. The code is our DFT code, but for the channel's lattice and spin–orbit shift and the glass's ε∞, which are VASP's.", "check_against_measurements": {"summary": "This method failed its check, against internal photoemission from one group on 12 channels and photoemission from seven groups on silicon. Between channels, a change in the insulator's conduction edge over the channel's valence edge was 0.68 eV off (root mean square), where 0.5 was allowed and predicting no change gives 0.70. A change of insulator was 0.69 eV off for electrons, against 0.64, and 0.87 for holes, against 0.92. Without silica, both were about twice as far off as predicting no change. Against internal photoemission, the conduction edges of insulators other than silica lay 0.5 eV too low on silicon, on average, and 0.5 eV too high on germanium. Barriers for holes were 0.7 eV too high on average, and Al₂O₃'s and HfO₂'s on silicon 0.9 to 2.3 eV too high. Nine of the alloy channels weren't compared, SiGe among them. The channel's gap, which the barrier for electrons subtracts, is unchecked, as are the density, the permittivity and the bonds.", "properties": {}}, "caveats": ["The potential feels no long-range field, and it sets where the ions near the interface end up, and so the interface's dipole. Melting eight pairs again in r²SCAN moved their mean barriers by up to 0.7 eV, and the standard errors leave that out.", "A stack has a gap if r²SCAN gives it over 0.3 eV at its one k-point. The others are averaged in, and the mean is unsound if they are the majority.", "By our own rule, a cell is partly crystallised if its cations' strongest Bragg peak is over half a perfect crystal's. Glassy ones have 0.15 to 0.4 of it, and some lie between.", "The hybrid's gaps of these glasses can miss those of real films by about 2 eV either way. Silica's is 9.9 eV against a measured 8.9 (Afanas'ev and Stesmans, 2000)."], "this_stack": {"electron_barrier_ev": 2.853, "hole_barrier_ev": 2.442, "r2scan_gap_at_one_k_point_ev": 1.196}, "mean_of_all_stacks": {"electron_barrier_ev": 2.841, "hole_barrier_ev": 2.455, "percent_with_a_gap": 100.0}, "partly_crystallised": false, "strongest_bragg_peak_of_the_cations": 0.215, "mean_atom_of_the_channel_faces": {"bonds_to_insulator_anions": 2.188, "bonds_to_insulator_cations": 0.125, "bonds_along_the_face": 0.0, "share_with_under_four_bonds": 0.0}, "largest_force_left_ev_angstrom": 0.073, "quench_ps": 13.8, "structure_from_learned_potential": {"lattice_angstrom": [[12.219, 0.0, 0.0], [0.0, 12.219, 0.0], [0.0, 0.0, 32.987]], "sites_fractional": [["In", 0.0065, 0.9969, 0.4558], ["In", 0.2407, 0.2063, 0.4805], ["In", 0.032, 0.5238, 0.4645], ["In", 0.2583, 0.7284, 0.452], ["In", 0.5211, 0.0319, 0.463], ["In", 0.7547, 0.2428, 0.4674], ["In", 0.529, 0.508, 0.4727], ["In", 0.7769, 0.7962, 0.4665], ["As", 0.1355, 0.3646, 0.4249], ["As", 0.3707, 0.1306, 0.4199], ["As", 0.1288, 0.8639, 0.4124], ["As", 0.393, 0.6014, 0.4159], ["As", 0.6357, 0.3779, 0.421], ["As", 0.8772, 0.1294, 0.4167], ["As", 0.6294, 0.8845, 0.4182], ["As", 0.8757, 0.6322, 0.4239], ["In", 0.0063, 0.2584, 0.372], ["In", 0.2528, 0.0011, 0.3709], ["In", 0.9955, 0.745, 0.3697], ["In", 0.2471, 0.4913, 0.3718], ["In", 0.5016, 0.2552, 0.3728], ["In", 0.7524, 0.003, 0.3695], ["In", 0.503, 0.7501, 0.3718], ["In", 0.7542, 0.5043, 0.3724], ["As", 0.125, 0.125, 0.3241], ["As", 0.375, 0.375, 0.3241], ["As", 0.125, 0.625, 0.3241], ["As", 0.375, 0.875, 0.3241], ["As", 0.625, 0.125, 0.3241], ["As", 0.875, 0.375, 0.3241], ["As", 0.625, 0.625, 0.3241], ["As", 0.875, 0.875, 0.3241], ["In", 0.0, 0.0, 0.2778], ["In", 0.25, 0.25, 0.2778], ["In", 0.0, 0.5, 0.2778], ["In", 0.25, 0.75, 0.2778], ["In", 0.5, 0.0, 0.2778], ["In", 0.75, 0.25, 0.2778], ["In", 0.5, 0.5, 0.2778], ["In", 0.75, 0.75, 0.2778], ["As", 0.125, 0.375, 0.2315], ["As", 0.375, 0.125, 0.2315], ["As", 0.125, 0.875, 0.2315], ["As", 0.375, 0.625, 0.2315], ["As", 0.625, 0.375, 0.2315], ["As", 0.875, 0.125, 0.2315], ["As", 0.625, 0.875, 0.2315], ["As", 0.875, 0.625, 0.2315], ["In", 0.0, 0.25, 0.1852], ["In", 0.25, 0.0, 0.1852], ["In", 0.0, 0.75, 0.1852], ["In", 0.25, 0.5, 0.1852], ["In", 0.5, 0.25, 0.1852], ["In", 0.75, 0.0, 0.1852], ["In", 0.5, 0.75, 0.1852], ["In", 0.75, 0.5, 0.1852], ["As", 0.125, 0.125, 0.1389], ["As", 0.375, 0.375, 0.1389], ["As", 0.125, 0.625, 0.1389], ["As", 0.375, 0.875, 0.1389], ["As", 0.625, 0.125, 0.1389], ["As", 0.875, 0.375, 0.1389], ["As", 0.625, 0.625, 0.1389], ["As", 0.875, 0.875, 0.1389], ["In", 0.9964, 0.0068, 0.0896], ["In", 0.2591, 0.242, 0.0926], ["In", 0.9945, 0.5068, 0.0965], ["In", 0.2533, 0.7493, 0.0931], ["In", 0.4942, 0.0059, 0.093], ["In", 0.7644, 0.2349, 0.0924], ["In", 0.5051, 0.4942, 0.092], ["In", 0.7455, 0.7553, 0.0932], ["As", 0.1305, 0.3856, 0.0561], ["As", 0.3848, 0.1261, 0.0378], ["As", 0.1368, 0.8805, 0.0463], ["As", 0.3797, 0.6234, 0.046], ["As", 0.6376, 0.3619, 0.0478], ["As", 0.8689, 0.115, 0.0378], ["As", 0.5992, 0.8613, 0.0496], ["As", 0.877, 0.6314, 0.0472], ["In", 0.0003, 0.2744, 0.0119], ["In", 0.2746, 0.9756, 0.9929], ["In", 0.0212, 0.7376, 0.0043], ["In", 0.2333, 0.5157, 0.0068], ["In", 0.5517, 0.2253, 0.9942], ["In", 0.6813, 0.9576, 0.9879], ["In", 0.4717, 0.7558, 0.9925], ["In", 0.7817, 0.4741, 0.0075], ["Ga", 0.2224, 0.7307, 0.605], ["O", 0.3797, 0.1542, 0.7972], ["Y", 0.8126, 0.5442, 0.7804], ["Y", 0.7345, 0.2019, 0.8], ["O", 0.8117, 0.2593, 0.9075], ["Ga", 0.2879, 0.6965, 0.7702], ["Y", 0.8802, 0.767, 0.6656], ["O", 0.643, 0.5469, 0.7369], ["Y", 0.5912, 0.0444, 0.5704], ["Y", 0.9742, 0.0403, 0.826], ["O", 0.0759, 0.1557, 0.8676], ["Y", 0.6791, 0.507, 0.6705], ["Y", 0.0042, 0.2453, 0.7472], ["O", 0.5695, 0.6562, 0.4981], ["Ga", 0.1729, 0.8468, 0.8397], ["O", 0.2749, 0.859, 0.8811], ["O", 0.1528, 0.6337, 0.4889], ["O", 0.3839, 0.8135, 0.6685], ["O", 0.8357, 0.2947, 0.5189], ["O", 0.979, 0.1648, 0.5957], ["Y", 0.5254, 0.2481, 0.6411], ["O", 0.428, 0.4566, 0.8681], ["O", 0.286, 0.5599, 0.7961], ["O", 0.0894, 0.3567, 0.8001], ["Y", 0.4501, 0.503, 0.5949], ["O", 0.3833, 0.9555, 0.7555], ["Ga", 0.6144, 0.4047, 0.7524], ["O", 0.7693, 0.0158, 0.5815], ["Y", 0.8391, 0.4372, 0.9129], ["Ga", 0.7336, 0.2217, 0.6914], ["O", 0.0023, 0.1659, 0.6878], ["O", 0.6949, 0.6804, 0.802], ["O", 0.5127, 0.5877, 0.6572], ["O", 0.7129, 0.6917, 0.6672], ["Y", 0.6782, 0.7391, 0.7358], ["O", 0.6374, 0.8993, 0.7798], ["O", 0.5551, 0.4133, 0.5269], ["O", 0.0382, 0.4852, 0.5295], ["O", 0.3165, 0.5204, 0.5505], ["O", 0.6581, 0.5636, 0.8801], ["Y", 0.9337, 0.5804, 0.5824], ["Ga", 0.9033, 0.886, 0.9294], ["Y", 0.0003, 0.7326, 0.7679], ["Ga", 0.8537, 0.0926, 0.6171], ["O", 0.2404, 0.4224, 0.955], ["O", 0.8913, 0.0298, 0.9143], ["Y", 0.2501, 0.269, 0.6779], ["O", 0.7127, 0.5226, 0.9527], ["Y", 0.9797, 0.1887, 0.9216], ["Y", 0.5009, 0.0049, 0.8027], ["O", 0.4487, 0.1108, 0.6073], ["Ga", 0.3421, 0.572, 0.8498], ["Y", 0.7601, 0.8585, 0.827], ["Y", 0.1853, 0.7578, 0.9257], ["O", 0.3231, 0.2303, 0.8839], ["Ga", 0.9498, 0.6916, 0.8702], ["O", 0.233, 0.1235, 0.6412], ["O", 0.7305, 0.3805, 0.7879], ["O", 0.4252, 0.7196, 0.7485], ["O", 0.2729, 0.0667, 0.9408], ["Y", 0.2235, 0.0658, 0.7607], ["O", 0.2725, 0.4645, 0.6968], ["O", 0.9066, 0.3893, 0.9746], ["O", 0.5514, 0.6654, 0.579], ["O", 0.8415, 0.4273, 0.6944], ["O", 0.2314, 0.6044, 0.8874], ["O", 0.4496, 0.9906, 0.8653], ["Y", 0.5606, 0.7593, 0.6382], ["Ga", 0.9608, 0.515, 0.7024], ["Ga", 0.5263, 0.2623, 0.5245], ["O", 0.8475, 0.6687, 0.7344], ["Y", 0.8778, 0.8811, 0.5577], ["Y", 0.1152, 0.4949, 0.9169], ["O", 0.9276, 0.9743, 0.6433], ["O", 0.6241, 0.7952, 0.8719], ["O", 0.3842, 0.2206, 0.5224], ["O", 0.6131, 0.4141, 0.6191], ["O", 0.7655, 0.5481, 0.5565], ["Ga", 0.18, 0.5569, 0.5368], ["O", 0.8043, 0.1536, 0.7353], ["O", 0.0512, 0.9188, 0.5623], ["O", 0.4732, 0.3247, 0.9525], ["O", 0.0161, 0.8132, 0.7076], ["Y", 0.294, 0.2532, 0.9471], ["O", 0.7957, 0.8445, 0.9661], ["O", 0.5716, 0.8558, 0.9514], ["Ga", 0.6676, 0.651, 0.5415], ["O", 0.7737, 0.0409, 0.8383], ["O", 0.5242, 0.9577, 0.5183], ["Y", 0.7115, 0.1222, 0.8967], ["O", 0.0098, 0.3635, 0.8898], ["O", 0.1701, 0.9913, 0.8242], ["Y", 0.176, 0.4473, 0.7552], ["Y", 0.1998, 0.9261, 0.5266], ["Y", 0.1579, 0.5036, 0.6429], ["O", 0.5871, 0.1294, 0.7646], ["O", 0.9022, 0.4025, 0.5949], ["O", 0.5175, 0.8933, 0.5976], ["O", 0.1656, 0.9689, 0.7105], ["O", 0.4451, 0.6859, 0.8488], ["O", 0.378, 0.3427, 0.6214], ["Y", 0.6931, 0.718, 0.928], ["O", 0.8831, 0.7441, 0.6], ["Y", 0.9672, 0.3041, 0.6478], ["O", 0.6077, 0.2114, 0.8526], ["Y", 0.3552, 0.9626, 0.6202], ["Ga", 0.0298, 0.2865, 0.8417], ["O", 0.1755, 0.7682, 0.794], ["Y", 0.9653, 0.9974, 0.7109], ["O", 0.6072, 0.2286, 0.5718], ["Y", 0.449, 0.2887, 0.8416], ["O", 0.9541, 0.5813, 0.9085], ["Ga", 0.4313, 0.8543, 0.7194], ["O", 0.7425, 0.7776, 0.5283], ["O", 0.215, 0.698, 0.7187], ["O", 0.9135, 0.2201, 0.8135], ["Y", 0.0944, 0.0243, 0.6149], ["Y", 0.7277, 0.3723, 0.5688], ["O", 0.2967, 0.6162, 0.6309], ["Ga", 0.4605, 0.2127, 0.751], ["O", 0.3322, 0.828, 0.9633], ["O", 0.9275, 0.8753, 0.8028], ["O", 0.2471, 0.0361, 0.5719], ["O", 0.1925, 0.2402, 0.7405], ["O", 0.6099, 0.1672, 0.4909], ["O", 0.4126, 0.217, 0.6998], ["O", 0.8049, 0.8924, 0.7121], ["O", 0.1446, 0.0591, 0.4855], ["O", 0.5746, 0.8584, 0.7003], ["O", 0.0315, 0.8335, 0.9521], ["O", 0.0348, 0.0793, 0.7665], ["Y", 0.6704, 0.004, 0.7207], ["O", 0.1205, 0.6293, 0.5838], ["O", 0.132, 0.6256, 0.9725], ["Y", 0.533, 0.4871, 0.9229], ["O", 0.6415, 0.1072, 0.961], ["O", 0.1695, 0.8448, 0.6376], ["O", 0.3107, 0.8164, 0.5742], ["O", 0.6329, 0.1173, 0.6727], ["O", 0.633, 0.3348, 0.7017], ["O", 0.3293, 0.8294, 0.4934], ["O", 0.8432, 0.7897, 0.8891], ["O", 0.0195, 0.5483, 0.7527], ["O", 0.5089, 0.6523, 0.9424], ["O", 0.9001, 0.9, 0.4897], ["Ga", 0.164, 0.8266, 0.6933], ["Ga", 0.5957, 0.6607, 0.8433], ["Y", 0.2795, 0.0598, 0.8746], ["O", 0.4902, 0.3482, 0.7761], ["Y", 0.455, 0.8338, 0.8968], ["Y", 0.2871, 0.2185, 0.5811], ["O", 0.8024, 0.2225, 0.6412], ["O", 0.1364, 0.342, 0.6198], ["O", 0.0689, 0.7853, 0.8732], ["O", 0.9909, 0.5895, 0.6545], ["Y", 0.369, 0.6158, 0.6911], ["O", 0.1644, 0.2621, 0.5324], ["Y", 0.0001, 0.3045, 0.5484], ["O", 0.0644, 0.3934, 0.6986], ["O", 0.1046, 0.223, 0.9656], ["O", 0.9191, 0.6364, 0.821], ["Y", 0.4634, 0.7965, 0.5357]]}, "structure_after_r2scan": {"lattice_angstrom": [[12.219, 0.0, 0.0], [0.0, 12.219, 0.0], [0.0, 0.0, 32.987]], "sites_fractional": [["In", 0.9986, 0.9943, 0.455], ["In", 0.2301, 0.2048, 0.4793], ["In", 0.0242, 0.5227, 0.4639], ["In", 0.2507, 0.7278, 0.4514], ["In", 0.511, 0.0317, 0.4623], ["In", 0.7482, 0.2437, 0.4666], ["In", 0.5169, 0.5078, 0.4722], ["In", 0.7665, 0.7943, 0.4653], ["As", 0.1307, 0.3651, 0.4244], ["As", 0.3635, 0.1314, 0.4186], ["As", 0.1228, 0.8634, 0.4114], ["As", 0.3863, 0.6016, 0.4151], ["As", 0.6304, 0.3799, 0.4203], ["As", 0.8727, 0.13, 0.4161], ["As", 0.6221, 0.8855, 0.4173], ["As", 0.8693, 0.6306, 0.4233], ["In", 0.0044, 0.2565, 0.3722], ["In", 0.2503, 0.9988, 0.371], ["In", 0.9917, 0.7416, 0.3699], ["In", 0.2435, 0.4893, 0.3717], ["In", 0.5001, 0.2534, 0.3734], ["In", 0.7501, 0.001, 0.3699], ["In", 0.5003, 0.7483, 0.3721], ["In", 0.7515, 0.5022, 0.3723], ["As", 0.125, 0.125, 0.3241], ["As", 0.375, 0.375, 0.3241], ["As", 0.125, 0.625, 0.3241], ["As", 0.375, 0.875, 0.3241], ["As", 0.625, 0.125, 0.3241], ["As", 0.875, 0.375, 0.3241], ["As", 0.625, 0.625, 0.3241], ["As", 0.875, 0.875, 0.3241], ["In", 0.0, 0.0, 0.2778], ["In", 0.25, 0.25, 0.2778], ["In", 0.0, 0.5, 0.2778], ["In", 0.25, 0.75, 0.2778], ["In", 0.5, 0.0, 0.2778], ["In", 0.75, 0.25, 0.2778], ["In", 0.5, 0.5, 0.2778], ["In", 0.75, 0.75, 0.2778], ["As", 0.125, 0.375, 0.2315], ["As", 0.375, 0.125, 0.2315], ["As", 0.125, 0.875, 0.2315], ["As", 0.375, 0.625, 0.2315], ["As", 0.625, 0.375, 0.2315], ["As", 0.875, 0.125, 0.2315], ["As", 0.625, 0.875, 0.2315], ["As", 0.875, 0.625, 0.2315], ["In", 0.0, 0.25, 0.1852], ["In", 0.25, 0.0, 0.1852], ["In", 0.0, 0.75, 0.1852], ["In", 0.25, 0.5, 0.1852], ["In", 0.5, 0.25, 0.1852], ["In", 0.75, 0.0, 0.1852], ["In", 0.5, 0.75, 0.1852], ["In", 0.75, 0.5, 0.1852], ["As", 0.125, 0.125, 0.1389], ["As", 0.375, 0.375, 0.1389], ["As", 0.125, 0.625, 0.1389], ["As", 0.375, 0.875, 0.1389], ["As", 0.625, 0.125, 0.1389], ["As", 0.875, 0.375, 0.1389], ["As", 0.625, 0.625, 0.1389], ["As", 0.875, 0.875, 0.1389], ["In", 0.9939, 0.0091, 0.0888], ["In", 0.2569, 0.2433, 0.0916], ["In", 0.9935, 0.5074, 0.0955], ["In", 0.2497, 0.7524, 0.0922], ["In", 0.4948, 0.0051, 0.0921], ["In", 0.7605, 0.2382, 0.0911], ["In", 0.5026, 0.4962, 0.0913], ["In", 0.7435, 0.757, 0.0925], ["As", 0.1277, 0.3859, 0.054], ["As", 0.3796, 0.1226, 0.0369], ["As", 0.1299, 0.8799, 0.0441], ["As", 0.3738, 0.624, 0.0446], ["As", 0.6289, 0.3618, 0.0457], ["As", 0.8651, 0.117, 0.0367], ["As", 0.5932, 0.8569, 0.0484], ["As", 0.8711, 0.6291, 0.046], ["In", 0.9932, 0.2798, 0.0094], ["In", 0.265, 0.975, 0.99], ["In", 0.0112, 0.7375, 0.0024], ["In", 0.2264, 0.5183, 0.004], ["In", 0.5396, 0.2258, 0.9918], ["In", 0.6654, 0.9565, 0.9856], ["In", 0.4571, 0.7553, 0.9893], ["In", 0.7705, 0.4763, 0.0046], ["Ga", 0.212, 0.728, 0.6042], ["O", 0.3621, 0.153, 0.7939], ["Y", 0.7832, 0.545, 0.7818], ["Y", 0.7186, 0.1982, 0.7976], ["O", 0.7957, 0.2607, 0.9039], ["Ga", 0.2688, 0.6956, 0.7674], ["Y", 0.8664, 0.763, 0.6628], ["O", 0.6254, 0.5439, 0.7348], ["Y", 0.5799, 0.0414, 0.5711], ["Y", 0.9576, 0.0389, 0.8234], ["O", 0.0558, 0.1533, 0.8659], ["Y", 0.6653, 0.5041, 0.6687], ["Y", 0.9909, 0.2435, 0.7452], ["O", 0.5605, 0.6569, 0.4957], ["Ga", 0.157, 0.8468, 0.8366], ["O", 0.2571, 0.8586, 0.8786], ["O", 0.1433, 0.6333, 0.4873], ["O", 0.371, 0.8104, 0.6655], ["O", 0.8277, 0.2936, 0.5181], ["O", 0.9658, 0.1642, 0.5947], ["Y", 0.5115, 0.2472, 0.6392], ["O", 0.4128, 0.4565, 0.8648], ["O", 0.2683, 0.5605, 0.7939], ["O", 0.0762, 0.3507, 0.7977], ["Y", 0.4342, 0.5017, 0.5937], ["O", 0.368, 0.956, 0.7514], ["Ga", 0.5968, 0.4013, 0.7498], ["O", 0.7579, 0.0159, 0.5799], ["Y", 0.8256, 0.4379, 0.9107], ["Ga", 0.7171, 0.217, 0.6891], ["O", 0.9821, 0.1645, 0.686], ["O", 0.6729, 0.6837, 0.7992], ["O", 0.4986, 0.5844, 0.6548], ["O", 0.6989, 0.6887, 0.6648], ["Y", 0.6665, 0.7401, 0.7328], ["O", 0.6209, 0.9016, 0.7777], ["O", 0.544, 0.4096, 0.5242], ["O", 0.0284, 0.4847, 0.5279], ["O", 0.3098, 0.5253, 0.5459], ["O", 0.6411, 0.5642, 0.8762], ["Y", 0.9201, 0.5783, 0.581], ["Ga", 0.886, 0.8857, 0.9279], ["Y", 0.9816, 0.7298, 0.7669], ["Ga", 0.8411, 0.0925, 0.6162], ["O", 0.2378, 0.4273, 0.9516], ["O", 0.8725, 0.0301, 0.9133], ["Y", 0.2351, 0.2706, 0.6754], ["O", 0.6993, 0.5252, 0.9498], ["Y", 0.962, 0.1892, 0.9201], ["Y", 0.4825, 0.0048, 0.8001], ["O", 0.4343, 0.1084, 0.6056], ["Ga", 0.3245, 0.572, 0.8478], ["Y", 0.742, 0.8607, 0.8256], ["Y", 0.1678, 0.7563, 0.9228], ["O", 0.306, 0.2303, 0.8806], ["Ga", 0.9331, 0.6919, 0.8685], ["O", 0.2166, 0.1274, 0.6378], ["O", 0.7126, 0.3772, 0.7855], ["O", 0.4072, 0.7177, 0.7463], ["O", 0.2588, 0.0689, 0.9388], ["Y", 0.2065, 0.0636, 0.7579], ["O", 0.2571, 0.4618, 0.6953], ["O", 0.8945, 0.3904, 0.9716], ["O", 0.539, 0.6639, 0.5768], ["O", 0.8264, 0.4235, 0.6919], ["O", 0.2119, 0.6018, 0.8848], ["O", 0.4296, 0.991, 0.8624], ["Y", 0.5454, 0.7553, 0.6365], ["Ga", 0.9384, 0.5195, 0.7036], ["Ga", 0.516, 0.2592, 0.5221], ["O", 0.8338, 0.654, 0.7319], ["Y", 0.8655, 0.8819, 0.5565], ["Y", 0.1, 0.4914, 0.9163], ["O", 0.9134, 0.9722, 0.6417], ["O", 0.6059, 0.7968, 0.8698], ["O", 0.3748, 0.2142, 0.5193], ["O", 0.5984, 0.4122, 0.617], ["O", 0.7541, 0.546, 0.5532], ["Ga", 0.1697, 0.5577, 0.5363], ["O", 0.7862, 0.1463, 0.7327], ["O", 0.0375, 0.9222, 0.5601], ["O", 0.465, 0.3218, 0.948], ["O", 0.9991, 0.8097, 0.7061], ["Y", 0.2832, 0.2552, 0.9439], ["O", 0.7779, 0.8419, 0.9636], ["O", 0.5549, 0.8571, 0.9491], ["Ga", 0.6565, 0.6507, 0.54], ["O", 0.7584, 0.0414, 0.8362], ["O", 0.5173, 0.9578, 0.5174], ["Y", 0.6952, 0.1232, 0.8947], ["O", 0.9927, 0.3639, 0.887], ["O", 0.1533, 0.9917, 0.8216], ["Y", 0.1604, 0.4463, 0.7538], ["Y", 0.1883, 0.9228, 0.5257], ["Y", 0.1373, 0.508, 0.6446], ["O", 0.5692, 0.1286, 0.7614], ["O", 0.8847, 0.4028, 0.5936], ["O", 0.5033, 0.8902, 0.5958], ["O", 0.1466, 0.9686, 0.7068], ["O", 0.425, 0.688, 0.8467], ["O", 0.3641, 0.3396, 0.6181], ["Y", 0.6759, 0.7179, 0.9258], ["O", 0.8699, 0.7427, 0.5973], ["Y", 0.9482, 0.3079, 0.6477], ["O", 0.5906, 0.2071, 0.8491], ["Y", 0.3421, 0.9587, 0.6189], ["Ga", 0.0125, 0.2848, 0.8395], ["O", 0.1579, 0.7724, 0.7897], ["Y", 0.9469, 0.9945, 0.7098], ["O", 0.5944, 0.2253, 0.5693], ["Y", 0.4332, 0.2872, 0.839], ["O", 0.9413, 0.5814, 0.9064], ["Ga", 0.4153, 0.8503, 0.717], ["O", 0.7314, 0.7774, 0.5266], ["O", 0.2019, 0.6963, 0.7146], ["O", 0.8976, 0.2189, 0.81], ["Y", 0.0806, 0.0241, 0.6141], ["Y", 0.7148, 0.3709, 0.5672], ["O", 0.2839, 0.6109, 0.6293], ["Ga", 0.4427, 0.2115, 0.7482], ["O", 0.3183, 0.8278, 0.959], ["O", 0.9068, 0.8758, 0.7991], ["O", 0.2363, 0.0315, 0.5706], ["O", 0.1772, 0.2356, 0.7371], ["O", 0.5998, 0.1702, 0.4863], ["O", 0.3976, 0.2168, 0.6967], ["O", 0.7864, 0.885, 0.7099], ["O", 0.1395, 0.0551, 0.4828], ["O", 0.5591, 0.8545, 0.6982], ["O", 0.015, 0.8321, 0.9496], ["O", 0.0194, 0.0765, 0.7642], ["Y", 0.6534, 0.0012, 0.7187], ["O", 0.1079, 0.6285, 0.5828], ["O", 0.1194, 0.6241, 0.9704], ["Y", 0.5178, 0.4872, 0.9198], ["O", 0.628, 0.1066, 0.9586], ["O", 0.156, 0.8425, 0.6356], ["O", 0.2981, 0.8126, 0.5722], ["O", 0.6175, 0.1122, 0.6693], ["O", 0.6172, 0.331, 0.6993], ["O", 0.3217, 0.8322, 0.4912], ["O", 0.8265, 0.791, 0.8866], ["O", 0.015, 0.5533, 0.7507], ["O", 0.4946, 0.6527, 0.9389], ["O", 0.89, 0.8976, 0.4877], ["Ga", 0.1461, 0.8247, 0.6914], ["Ga", 0.5751, 0.6639, 0.8413], ["Y", 0.2605, 0.0598, 0.8725], ["O", 0.472, 0.3465, 0.7733], ["Y", 0.4366, 0.8361, 0.8951], ["Y", 0.279, 0.2117, 0.5789], ["O", 0.7851, 0.2221, 0.6389], ["O", 0.1132, 0.3518, 0.6178], ["O", 0.052, 0.7855, 0.8696], ["O", 0.9688, 0.5895, 0.6537], ["Y", 0.3564, 0.6104, 0.6898], ["O", 0.1537, 0.2587, 0.5313], ["Y", 0.9919, 0.3047, 0.5498], ["O", 0.0456, 0.3947, 0.6983], ["O", 0.0925, 0.2351, 0.9606], ["O", 0.8977, 0.6359, 0.8196], ["Y", 0.4533, 0.7961, 0.5344]]}, "definitions": "The barrier for holes is the channel's valence edge less the insulator's, and that for electrons is the insulator's conduction edge less the channel's. By our own rule, the glass's valence edge passes over one filled level for every 20 anions, which in oxides usually puts it 0.2 to 0.7 eV under the highest, and with nitrogen can put it further. Its conduction edge passes over up to as many empty levels that are spread over fewer than ten atoms.", "run_times": ["r²SCAN and HSE06 on the channel's crystal in our DFT code (8 atoms): 52 s on 16 vCPUs (AMD EPYC).", "melt, quench and vibrations of the glass with PET-MAD, 6 runs (100 atoms): 1,458 to 2,044 s each on 4 vCPUs (AMD EPYC).", "r²SCAN relaxation of the glass in our DFT code, 6 runs (100 atoms): 153 to 437 s each on 16 vCPUs (AMD EPYC, Intel Xeon).", "levels of the glass in our DFT code, once with HSE06 and twice with dielectric-dependent PBE0, 6 runs (100 atoms): 248 to 917 s each on 16 vCPUs (AMD EPYC, Intel Xeon).", "melt and quench of the insulator on the channel with PET-MAD, 10 runs (250 atoms): 782 to 4,488 s each on 16 vCPUs (AMD EPYC, Intel Xeon).", "r²SCAN relaxation of the stack in our DFT code, 10 runs (250 atoms): 292 to 782 s each on 16 vCPUs (AMD EPYC, Intel Xeon)."]}